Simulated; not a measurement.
{"formula": "CaSi2", "space_group": "R-3m", "property": "phonon spectrum", "method": {"name": "harmonic phonons by finite displacements in r²SCAN", "program": "The DFT code for the forces and phonopy 4.13 for the interpolation, with our own scripts for the force constants and sums", "known_error": "In our tests on crystals that r²SCAN makes metals without moments, the entropy at 298 K was typically 2% from the measured one and at worst 13% too low (13 crystals), the highest optical frequency at Γ, without any longitudinal shift, typically 4% and at worst 14% (14), and the zone's boundary wasn't tested."}, "notes": ["The force constants are from frozen waves at 8 distinct wavevectors, on a superlattice that is at least 15 Å across.", "The electrons are smeared by 0.15 eV, which weakens any anomaly that comes from the Fermi surface.", "The sums over the modes are given whether or not the crystal survives to each temperature, and leave out anharmonicity, thermal expansion and the electrons' part.", "The k-points can move a metal's low modes far: in our tests a denser mesh raised one by half in one metal, and made a large imaginary one real in another.", "An instability that the Fermi surface causes between the calculated wavevectors could be missed, as could a weak one to a uniform strain.", "The Debye temperature is that of a Debye spectrum with the same mean frequency, and can lie far from the usual one, which rests on the sound waves.", "The dispersion's lines are in the reciprocal axes of the conventional cell, and run from Γ up to the wave that doubles the primitive cell. A point with * is interpolated, which is least sure for the lowest branches, and can make a real mode imaginary.", "Wavevectors q are in the reciprocal axes of the conventional cell."], "structure": {"cell": {"a": 3.867, "c": 30.38}, "sites": [["Ca", "6c", 0, 0, 0.0802], ["Si", "6c", 0, 0, 0.1824], ["Si", "6c", 0, 0, 0.3468]], "relaxed_in": "r²SCAN", "starting_structure": "a calculated one from the Materials Project"}, "values": {"has_imaginary_modes": false, "highest_frequency_cm-1": 449, "optical_frequencies_at_gamma_cm-1": [120, 120, 135, 135, 180, 183, 183, 197, 254, 324, 379, 418, 418, 449, 449], "frequencies_at_zone_boundary_cm-1": {"q = (0, 0, 3/2)": [69, 69, 71, 71, 83, 114, 159, 159, 177, 177, 237, 245, 320, 376, 418, 418, 449, 449], "q = (0, 1/2, 1)": [105, 130, 152, 157, 160, 176, 184, 194, 204, 228, 241, 259, 362, 382, 386, 387, 389, 423], "q = (1/2, 0, 1/2)": [118, 124, 136, 159, 164, 178, 180, 199, 214, 224, 246, 252, 362, 381, 386, 388, 390, 423]}, "dispersion_cm-1": {"(ζ, 0, 0)": {"ζ = 0": [0, 0, 0, 120, 120, 135, 135, 180, 183, 183, 197, 254, 324, 379, 417, 417, 449, 449], "ζ = 3/8*": [115, 123, 133, 144, 152, 178, 184, 197, 213, 231, 240, 245, 349, 350, 386, 393, 418, 427], "ζ = 3/4": [86, 92, 120, 143, 150, 163, 182, 190, 195, 202, 226, 249, 321, 347, 394, 405, 436, 436], "ζ = 9/8*": [64, 78, 88, 101, 111, 154, 157, 163, 180, 189, 230, 244, 319, 366, 410, 414, 445, 446], "ζ = 3/2": [105, 130, 152, 157, 160, 176, 184, 194, 204, 228, 241, 259, 362, 382, 386, 387, 389, 423]}, "(ζ, ζ, 0)": {"ζ = 0": [0, 0, 0, 120, 120, 135, 135, 180, 183, 183, 197, 254, 324, 379, 417, 417, 449, 449], "ζ = 1/6*": [96, 128, 133, 133, 153, 174, 177, 195, 203, 208, 239, 241, 324, 345, 393, 395, 429, 434], "ζ = 1/4": [126, 141, 144, 161, 172, 181, 195, 210, 222, 224, 234, 245, 344, 348, 368, 386, 397, 427], "ζ = 1/3*": [142, 143, 153, 166, 168, 177, 211, 218, 225, 231, 234, 249, 346, 346, 366, 367, 385, 426], "ζ = 1/2": [105, 130, 152, 157, 160, 176, 184, 194, 204, 228, 241, 259, 362, 382, 386, 387, 389, 423]}, "(0, 0, ζ)": {"ζ = 0": [0, 0, 0, 120, 120, 135, 135, 180, 183, 183, 197, 254, 324, 379, 417, 417, 449, 449], "ζ = 3/8*": [18, 18, 24, 113, 113, 141, 141, 167, 183, 183, 208, 253, 323, 379, 417, 417, 449, 449], "ζ = 3/4*": [36, 36, 48, 100, 100, 147, 149, 149, 181, 181, 222, 251, 322, 378, 418, 418, 449, 449], "ζ = 9/8*": [53, 53, 70, 85, 85, 127, 156, 156, 178, 178, 232, 248, 320, 376, 418, 418, 449, 449], "ζ = 3/2": [69, 69, 71, 71, 83, 114, 159, 159, 177, 177, 237, 245, 320, 376, 418, 418, 449, 449]}}, "density_of_states": {"bin_width_cm-1": 25, "percent_of_modes": [0, 0, 1, 2, 6, 11, 13, 10, 10, 13, 1, 0, 2, 5, 6, 9, 5, 7]}, "mean_frequency_cm-1": 246, "mean_frequency_by_element_cm-1": {"Ca": 171, "Si": 283}, "debye_temperature_of_the_mean_frequency_K": 472, "widest_gap_cm-1": 58, "branch_groups": [{"branches": 12, "range_cm-1": [0, 259], "kinetic_energy_percent": {"Si": 51, "Ca": 49}}, {"branches": 6, "range_cm-1": [317, 449], "kinetic_energy_percent": {"Si": 98}}], "zero_point_energy_meV_per_atom": 45.7, "vibrational_free_energy_meV_per_atom": {"50 K": 46, "100 K": 44, "200 K": 32, "298 K": 11, "600 K": -95, "1000 K": -294}, "vibrational_entropy_J_per_K_mol_atoms": {"50 K": 1.2, "100 K": 6.1, "200 K": 16.7, "298 K": 24.9, "600 K": 41.1, "1000 K": 53.6}, "isochoric_heat_capacity_J_per_K_mol_atoms": {"50 K": 3.5, "100 K": 11.1, "200 K": 19.0, "298 K": 21.9, "600 K": 24.1, "1000 K": 24.6}, "isochoric_specific_heat_at_298_K_J_per_g_K": 0.682, "mean_on_site_force_constant_N_per_m": {"Ca": 75, "Si": 153}, "rms_displacement_along_one_axis_at_298_K_Å": {"Ca": 0.094, "Si": 0.084}, "rms_displacement_along_one_axis_at_0_K_Å": {"Ca": 0.052, "Si": 0.051}, "rms_displacement_by_axis_at_298_K_Å": {"Ca": {"c": 0.092, "perpendicular to c": 0.095}, "Si": {"c": 0.09, "perpendicular to c": 0.082}}}, "measured": ["The measured highest Raman-active phonon that isn't an LO mode is about 415 cm⁻¹, by Raman spectroscopy, on a powder (Kozma et al., Small, 2024).", "A measured frequency includes anharmonicity, which a harmonic one leaves out, and a mode that the measurement doesn't see can lie higher.", "Measured: highest zone-centre phonon 415 cm⁻¹ (layered Zintl phase, powder, Raman spectroscopy)."], "ground_state": {"method": "r²SCAN", "program": "dft", "energy_above_hull_meV_per_atom": 0, "magnetic_order": "none"}, "notes_on_the_results": {"notes": ["The zone's boundary is listed only where a wave doubles the cell. The softest mode there has 56% of its kinetic energy on Si and 44% on Ca, and moves the atoms mostly perpendicular to c. Si moves furthest."]}, "run_times": {"this_property": ["r²SCAN single point (6 atoms, 800 k-points): 14 s on 4 vCPUs (Intel Xeon).", "r²SCAN single point, 43 runs: from 15 s (6 atoms, 800 k-points) to 87 s (24 atoms, 200 k-points) on 16 vCPUs, summing to 32 min.", "phonopy, phonon spectrum and thermal properties from given force constants (6 atoms): 1 s on 4 vCPUs (AMD EPYC).", "phonopy, phonon density of states from given force constants (6 atoms): 1 s on 4 vCPUs (AMD EPYC).", "phonopy, phonon dispersion from given force constants (6 atoms): 1 s on 4 vCPUs (AMD EPYC).", "Together these used 8.6 vCPU-hours."]}}